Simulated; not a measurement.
{"series": "CH3CHNCH3* → CH3CNCH3* + H*, on the clean faces of conductors", "what_changes": "the face", "about": "These values are gathered from the members' own records, and the series may have further members that aren't given here. A pair of members is compared in the methods that have both. The methods disagree on it if two put it in opposite orders, each by more than any stated margin, and it's otherwise too close to tell if one is within that margin. Signs are counted likewise. A percentage is null where the mean size is within the margin. Agreement between methods doesn't show that they're right.", "quantities": [{"quantity": "the reaction's energy, in eV", "methods_and_checks": ["Plane-wave PAW DFT. rev-vdW-DF2 made the structures and vibrations, from starts that learned potentials proposed, and r²SCAN+rVV10, optB88-vdW and RPBE are single points on those structures. optB88-vdW is close kin to rev-vdW-DF2, so their agreement shows little, and RPBE has no dispersion, so it binds large fragments too weakly. A star marks what is adsorbed. Each fragment is alone in its cell on a clean face, where a film that grows is crowded and rough. Energies are electronic, with no zero-point energy unless they say so. Against 9 binding energies of H, O and small molecules on Ru, Rh and Ir, derived from measurements, the mean absolute error was 0.33 eV (29% of the mean size) in rev-vdW-DF2, 0.49 (43%) in r²SCAN+rVV10, 0.33 (29%) in optB88-vdW and 0.29 (25%) in RPBE. In rev-vdW-DF2, all of them were too strong. RPBE's error is mostly that of NH₃ and two alkanes, which it binds too weakly or not at all. In rev-vdW-DF2, 7 differences between them of over 0.2 eV (0.61 on average) were 25% off, and 100% had the right sign. So rev-vdW-DF2 missed our pass mark (0.2 eV and 25%, with differences under 50% off and 85% right in sign). Trends between faces are barely tested. No measured case had a halogen, a precursor or a large ligand, or was on Mo or a compound."], "members": [{"member": "Al₃Sc(111)", "rev-vdW-DF2": -0.04, "r²SCAN+rVV10": -0.05, "optB88-vdW": -0.05, "RPBE": -0.03}, {"member": "CoSi₂(110)", "rev-vdW-DF2": -0.12, "r²SCAN+rVV10": -0.23, "optB88-vdW": -0.08, "RPBE": -0.12}, {"member": "CsCl-type RuSi(110)", "rev-vdW-DF2": -0.07, "r²SCAN+rVV10": 0.01, "optB88-vdW": 0.0, "RPBE": 0.14}, {"member": "Cu(111)", "rev-vdW-DF2": 0.34, "r²SCAN+rVV10": 0.14, "optB88-vdW": 0.42, "RPBE": 0.54}, {"member": "IrAl(110)", "rev-vdW-DF2": -0.56, "r²SCAN+rVV10": -0.71, "optB88-vdW": -0.49, "RPBE": -0.63}, {"member": "IrSi(011)", "rev-vdW-DF2": -0.36, "r²SCAN+rVV10": -0.53, "optB88-vdW": -0.25, "RPBE": -0.25}, {"member": "MnP-type RhSi(011)", "rev-vdW-DF2": 0.0, "r²SCAN+rVV10": -0.04, "optB88-vdW": 0.02, "RPBE": 0.1}, {"member": "NiAl(100)", "rev-vdW-DF2": -0.19, "r²SCAN+rVV10": -0.14, "optB88-vdW": -0.25, "RPBE": -0.17}, {"member": "NiAl(110)", "rev-vdW-DF2": -0.14, "r²SCAN+rVV10": -0.39, "optB88-vdW": 0.0, "RPBE": 0.37}, {"member": "NiSi(010)", "rev-vdW-DF2": 0.01, "r²SCAN+rVV10": -0.03, "optB88-vdW": -0.02, "RPBE": -0.08}, {"member": "NiSi(111)", "rev-vdW-DF2": -0.02, "r²SCAN+rVV10": -0.07, "optB88-vdW": -0.06, "RPBE": -0.21}, {"member": "Ni₂Al₃(10-11)", "rev-vdW-DF2": 0.03, "r²SCAN+rVV10": -0.04, "optB88-vdW": -0.02, "RPBE": 0.2}, {"member": "RhAl(110)", "rev-vdW-DF2": -0.47, "r²SCAN+rVV10": -0.61, "optB88-vdW": -0.39, "RPBE": -0.48}, {"member": "Ru(10-11)", "rev-vdW-DF2": -0.64, "r²SCAN+rVV10": -0.65, "optB88-vdW": -0.65, "RPBE": -0.69}, {"member": "RuAl(100)", "rev-vdW-DF2": 0.0, "r²SCAN+rVV10": 0.06, "optB88-vdW": -0.06, "RPBE": -0.21}, {"member": "ScSi(010)", "rev-vdW-DF2": 0.0, "r²SCAN+rVV10": -0.01, "optB88-vdW": -0.03, "RPBE": -0.01}, {"member": "η₂-CuAl(001)", "rev-vdW-DF2": 0.15, "r²SCAN+rVV10": 0.1, "optB88-vdW": 0.11, "RPBE": -0.02}, {"member": "θ-CuAl₂(001)", "rev-vdW-DF2": 0.78, "r²SCAN+rVV10": 0.98, "optB88-vdW": 0.71, "RPBE": 0.7}, {"member": "θ-CuAl₂(101)", "rev-vdW-DF2": 0.16, "r²SCAN+rVV10": -0.03, "optB88-vdW": 0.19, "RPBE": 0.05}], "agreement": {"margin": 0.05, "all methods but RPBE": {"on_each_member's_sign": {"agree": 9, "disagree": 1, "too_close_to_tell": 9}, "on_each_pair's_order": {"agree": 113, "disagree": 10, "too_close_to_tell": 48}}, "all methods": {"on_each_member's_sign": {"agree": 8, "disagree": 3, "too_close_to_tell": 8}, "on_each_pair's_order": {"agree": 101, "disagree": 31, "too_close_to_tell": 39}}, "r²SCAN+rVV10 against rev-vdW-DF2": {"on_each_member's_sign": {"agree": 10, "disagree": 0, "too_close_to_tell": 9}, "on_each_pair's_order": {"agree": 126, "disagree": 3, "too_close_to_tell": 42}, "mean_difference": -0.0579, "mean_absolute_difference_as_percent_of_the_mean_size": 46.1, "mean_absolute_difference_in_changes_between_members_as_percent_of_their_mean_size": 36.9}, "optB88-vdW against rev-vdW-DF2": {"on_each_member's_sign": {"agree": 10, "disagree": 0, "too_close_to_tell": 9}, "on_each_pair's_order": {"agree": 126, "disagree": 3, "too_close_to_tell": 42}, "mean_difference": 0.0126, "mean_absolute_difference_as_percent_of_the_mean_size": 25.5, "mean_absolute_difference_in_changes_between_members_as_percent_of_their_mean_size": 21.4}, "RPBE against rev-vdW-DF2": {"on_each_member's_sign": {"agree": 8, "disagree": 2, "too_close_to_tell": 9}, "on_each_pair's_order": {"agree": 115, "disagree": 20, "too_close_to_tell": 36}, "mean_difference": 0.0179, "mean_absolute_difference_as_percent_of_the_mean_size": 56.9, "mean_absolute_difference_in_changes_between_members_as_percent_of_their_mean_size": 54.1}}}, {"quantity": "the barrier, as the rise from the reactants to the highest of them, the top and the products, in eV", "methods_and_checks": ["Plane-wave PAW DFT. rev-vdW-DF2 made the structures and vibrations, from starts that learned potentials proposed, and r²SCAN+rVV10, optB88-vdW and RPBE are single points on those structures. optB88-vdW is close kin to rev-vdW-DF2, so their agreement shows little, and RPBE has no dispersion, so it binds large fragments too weakly. A star marks what is adsorbed. Each fragment is alone in its cell on a clean face, where a film that grows is crowded and rough. Energies are electronic, with no zero-point energy unless they say so. Against 15 barriers of small molecules on Ru, Rh, Ir and NiAl, derived from measurements (three are those of functionals that match molecular beams, one of them RPBE), the mean absolute error was 0.41 eV (46% of the mean size) in rev-vdW-DF2, 0.50 (55%) in r²SCAN+rVV10, 0.35 (39%) in optB88-vdW and 0.16 (18%) in RPBE. On average rev-vdW-DF2 put the 7 from the gas 0.56 eV (77%) too low, the 5 splittings on the surface 0.29 eV (31%) too low and the 3 recombinations 0.28 eV (22%) too high. In rev-vdW-DF2, 29 differences between them of over 0.2 eV (0.87 on average) were 58% off, and 86% had the right sign. So rev-vdW-DF2 missed our pass mark (0.2 eV and 25%, with differences under 50% off and 85% right in sign). RPBE met it. Trends between faces are barely tested. No measured case had a halogen, a precursor or a large ligand, or was on Mo or a silicide."], "members": [{"member": "Al₃Sc(111)", "rev-vdW-DF2": 0.5, "r²SCAN+rVV10": 0.54, "optB88-vdW": 0.52, "RPBE": 0.53}, {"member": "CoSi₂(110)", "rev-vdW-DF2": 0.36, "r²SCAN+rVV10": 0.37, "optB88-vdW": 0.38, "RPBE": 0.34}, {"member": "CsCl-type RuSi(110)", "rev-vdW-DF2": 0.43, "r²SCAN+rVV10": 0.49, "optB88-vdW": 0.55, "RPBE": 0.67}, {"member": "Cu(111)", "rev-vdW-DF2": 0.98, "r²SCAN+rVV10": 0.91, "optB88-vdW": 1.09, "RPBE": 1.16}, {"member": "IrAl(110)", "rev-vdW-DF2": 0.5, "r²SCAN+rVV10": 0.43, "optB88-vdW": 0.6, "RPBE": 0.43}, {"member": "IrSi(011)", "rev-vdW-DF2": 0.37, "r²SCAN+rVV10": 0.38, "optB88-vdW": 0.45, "RPBE": 0.53}, {"member": "MnP-type RhSi(011)", "rev-vdW-DF2": 0.73, "r²SCAN+rVV10": 0.73, "optB88-vdW": 0.82, "RPBE": 0.91}, {"member": "NiAl(100)", "rev-vdW-DF2": 0.52, "r²SCAN+rVV10": 0.55, "optB88-vdW": 0.53, "RPBE": 0.44}, {"member": "NiAl(110)", "rev-vdW-DF2": 0.47, "r²SCAN+rVV10": 0.28, "optB88-vdW": 0.62, "RPBE": 1.02}, {"member": "NiSi(010)", "rev-vdW-DF2": 0.73, "r²SCAN+rVV10": 0.79, "optB88-vdW": 0.75, "RPBE": 0.69}, {"member": "NiSi(111)", "rev-vdW-DF2": 0.67, "r²SCAN+rVV10": 0.66, "optB88-vdW": 0.69, "RPBE": 0.57}, {"member": "Ni₂Al₃(10-11)", "rev-vdW-DF2": 0.57, "r²SCAN+rVV10": 0.58, "optB88-vdW": 0.57, "RPBE": 0.51}, {"member": "RhAl(110)", "rev-vdW-DF2": 0.18, "r²SCAN+rVV10": 0.08, "optB88-vdW": 0.29, "RPBE": 0.21}, {"member": "Ru(10-11)", "rev-vdW-DF2": 0.08, "r²SCAN+rVV10": 0.1, "optB88-vdW": 0.06, "RPBE": 0.02}, {"member": "RuAl(100)", "rev-vdW-DF2": 0.44, "r²SCAN+rVV10": 0.47, "optB88-vdW": 0.43, "RPBE": 0.35}, {"member": "ScSi(010)", "rev-vdW-DF2": 0.64, "r²SCAN+rVV10": 0.69, "optB88-vdW": 0.64, "RPBE": 0.72}, {"member": "η₂-CuAl(001)", "rev-vdW-DF2": 0.5, "r²SCAN+rVV10": 0.49, "optB88-vdW": 0.51, "RPBE": 0.42}, {"member": "θ-CuAl₂(001)", "rev-vdW-DF2": 1.13, "r²SCAN+rVV10": 1.22, "optB88-vdW": 1.11, "RPBE": 1.03}, {"member": "θ-CuAl₂(101)", "rev-vdW-DF2": 0.89, "r²SCAN+rVV10": 0.93, "optB88-vdW": 0.94, "RPBE": 0.78}], "agreement": {"margin": 0.05, "all methods but RPBE": {"on_each_member's_sign": {"agree": 19, "disagree": 0}, "on_each_pair's_order": {"agree": 133, "disagree": 12, "too_close_to_tell": 26}}, "all methods": {"on_each_member's_sign": {"agree": 18, "disagree": 0, "too_close_to_tell": 1}, "on_each_pair's_order": {"agree": 117, "disagree": 30, "too_close_to_tell": 24}}, "r²SCAN+rVV10 against rev-vdW-DF2": {"on_each_member's_sign": {"agree": 19, "disagree": 0}, "on_each_pair's_order": {"agree": 142, "disagree": 3, "too_close_to_tell": 26}, "mean_difference": 0.0, "mean_absolute_difference_as_percent_of_the_mean_size": 8.4, "mean_absolute_difference_in_changes_between_members_as_percent_of_their_mean_size": 24.3}, "optB88-vdW against rev-vdW-DF2": {"on_each_member's_sign": {"agree": 19, "disagree": 0}, "on_each_pair's_order": {"agree": 141, "disagree": 0, "too_close_to_tell": 30}, "mean_difference": 0.0453, "mean_absolute_difference_as_percent_of_the_mean_size": 9.0, "mean_absolute_difference_in_changes_between_members_as_percent_of_their_mean_size": 21.1}, "RPBE against rev-vdW-DF2": {"on_each_member's_sign": {"agree": 18, "disagree": 0, "too_close_to_tell": 1}, "on_each_pair's_order": {"agree": 126, "disagree": 18, "too_close_to_tell": 27}, "mean_difference": 0.0337, "mean_absolute_difference_as_percent_of_the_mean_size": 21.1, "mean_absolute_difference_in_changes_between_members_as_percent_of_their_mean_size": 58.8}}}]}